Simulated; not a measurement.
{"formula": "Pt5GeSi", "space_group": "P4/mmm", "property": "plasma frequency and Fermi velocity", "method": {"name": "r²SCAN", "program": "The DFT code and BoltzTraP2 26.3.1", "known_error": "In our tests on 28 metals, its plasma frequencies missed the measured ones by 13% in the median and were mostly too high, most of all in the magnets Fe and FeSn, at 1.7 and 2.6 times the measured."}, "notes": ["BoltzTraP2 interpolated the bands from 192 irreducible k-points. The sums over the Fermi surface are at 300 K, without spin–orbit coupling. The plasma frequency is Drude's, unscreened. All electrons are taken to have one mean free path λ, which isn't calculated. Correlations that make electrons heavier are left out."], "structure": {"cell": {"a": 3.916, "c": 6.993}, "sites": [["Pt", "1a", 0, 0, 0], ["Pt", "4i", 0, 0.5, 0.2909], ["Ge", "1c", 0.5, 0.5, 0], ["Si", "1b", 0, 0, 0.5]], "relaxed_in": "r²SCAN", "starting_structure": "a calculated one from the Alexandria database"}, "values": {"plasma_frequency_eV": 2.55, "rms_fermi_velocity_1e5_m_per_s": 5.74, "resistivity_times_mean_free_path_1e-16_ohm_m2": 44.4, "lowest_plasma_frequency_eV": 2.48, "highest_plasma_frequency_eV": 2.7, "resistivity_times_mean_free_path_along_best_axis_1e-16_ohm_m2": 44.3, "resistivity_times_mean_free_path_along_worst_axis_1e-16_ohm_m2": 44.5}, "ground_state": {"method": "r²SCAN", "program": "dft", "energy_above_hull_meV_per_atom": 65, "magnetic_order": "none"}, "notes_on_the_results": {"notes": ["The plasma frequency is 2.48 eV in the ab plane and 2.70 along c, with a root mean square of 2.55. On their own k-mesh, these sums have 0.12 states per eV and atom at the Fermi level.", "The resistivity times λ is 44.3 × 10⁻¹⁶ Ω m² in the ab plane and 44.5 along c, with a harmonic mean of 44.4."]}, "run_times": {"this_property": ["r²SCAN single point with band energies, 2 runs (7 atoms, 392 k-points): 17 s (bands at 84 k-points) and 18 s (bands at 192 k-points) on 4 vCPUs (Intel Xeon).", "r²SCAN single point with band energies (7 atoms, 392 k-points, bands at 320 k-points): 10 s on 16 vCPUs (Intel Xeon).", "BoltzTraP2, band interpolation and Boltzmann transport, 2 runs (7 atoms, 6 bands): 4 s (84 irreducible k-points) and 4 s (192 irreducible k-points) on 4 vCPUs (AMD EPYC).", "Together these used 5.5 vCPU-minutes."]}}